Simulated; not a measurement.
{"step": "HCOOH* → HCO* + OH*", "covered_by": "CO*, 4 in the cell, or 3.9 a nm²", "face": "Ir(111)", "about": "Part of a network of reactions for the thermal atomic layer deposition of Ir on itself. The slab was cut from the crystal at rev-vdW-DF2's lattice (a = 3.859 Å), and is 11.1 Å thick, with its lowest 67% of atoms held. In rev-vdW-DF2's tests of this slab with Cl, CO and an adatom, a finer k-mesh than the energies' moved an energy of adsorption by up to 0.02 eV (1.0%), a wider cell (where the site was the same) by 0.05 eV (2.3%), and more held layers by 0.06 eV (2.9%), where the percentages are of those energies' mean size.", "method": "Plane-wave PAW DFT in our DFT code. rev-vdW-DF2 made the structures and vibrations, from starts that learned potentials proposed, and r²SCAN+rVV10, optB88-vdW and RPBE are single points on those structures. optB88-vdW is close kin to rev-vdW-DF2, so their agreement shows little. RPBE has no dispersion, so it binds large fragments too weakly, to the slab and to each other. A star marks what is adsorbed. Energies are electronic, with no zero-point energy unless they say so. PET-MAD ran with D3 dispersion. The slab is Ir96, with its lowest 64 atoms held, in a cell of 1.03 nm² by 27.5 Å, with a dipole correction. Its k-mesh is 2×2 shifted for structures and 3×3 shifted for energies, which are extrapolated from a Gaussian smearing of 0.2 eV. Each energy had a search for lower electronic states. rev-vdW-DF2's also tested for a magnet, and the other methods have spin only where it found one. In a bond or a structure the slab's atoms are marked (s) and the layer's (l), and z is from the slab's highest atom under the layer alone. Atoms count as bonded within 1.22 times the sum of their covalent radii plus 0.1 Å, and hollows of different stacking aren't told apart. Wavenumbers are with the slab held still, so by the reduced mass the stretch of a bond to one of its atoms is too low, by up to about half where that atom is much the lighter. The layer is held still too, so the stretch of a heavy atom's bond to one of its light atoms can be several times too low. The layer's copies are spectators, and whatever the equation names is added to them. Every structure has that same count, which stay whole on the slab but are arranged anew, and its energy is taken against the layer alone, as its own search arranged it, which needn't be the lowest way. What is added can squeeze the spectators into the rest of a small cell, which can cost more than on a wide face at this coverage. Only a metal atom that is added, bare or in a complex, may bond to spectators, and not if one of its ligands is their like. Any other bond to one counts as another species, and so as another step. Whether such a layer would form, or last at a process's temperature, isn't tested here. Each reactant and product is at its lowest found, in a cell of its own with the whole layer.", "the_layer_alone_in_rev-vdW-DF2": {"copies_by_their_bonds": {"C to 1 Ir": 4}}, "search": "The learned potential PET-MAD began 18 scans and 40 guesses with the bonds half made, tried tops in 64 further arrangements of the spectators, and refined the lowest. DFT tried 3 of its lowest paths, and a lower one may exist. Moves between sites, of the spectators too, are taken to be faster than the step.", "known_errors": ["Against 15 barriers of small molecules on Ru, Rh, Ir and NiAl, derived from measurements (three are those of functionals that match molecular beams, one of them RPBE), the mean absolute error was 0.41 eV (46% of the mean size) in rev-vdW-DF2, 0.50 (55%) in r²SCAN+rVV10, 0.35 (39%) in optB88-vdW and 0.16 (18%) in RPBE. On average rev-vdW-DF2 put the 7 from the gas 0.56 eV (77%) too low, the 5 splittings on the surface 0.29 eV (31%) too low and the 3 recombinations 0.28 eV (22%) too high. In rev-vdW-DF2, 29 differences between them of over 0.2 eV (0.87 on average) were 58% off, and 86% had the right sign. So rev-vdW-DF2 missed our pass mark (0.2 eV and 25%, with differences under 50% off and 85% right in sign). RPBE met it. Trends between faces are barely tested. No measured case had a halogen, a precursor or a large ligand, or was on Mo or a silicide.", "That check is of clean faces. Among spectators only two values were checked, water's binding among O on Ru and CO's barrier to burning among O on Rh (with 0.44 of a layer, against the measured 0.5), and the mean absolute error was 0.18 eV (20% of the mean size) in rev-vdW-DF2, 0.33 (37%) in r²SCAN+rVV10, 0.18 (21%) in optB88-vdW and 0.27 (30%) in RPBE. These are too few for a pass.", "A lower arrangement may exist. A fragment that is no step's reactant has seldom had such a start.", "Of 161 random states and tops on covered faces, a search twice as long from another seed found one lower by over 0.1 eV for 29 (18%), by 1.12 eV at most, and only a higher one for 25. It found one for 1 of the 2 that had none.", "In 14 random cases with no spin in the narrower cells, VASP's r²SCAN+rVV10 gave the saddles' heights over their two ends within 0.008 eV of this program's on average (1.0% of their mean size), and 0.04 eV at worst."], "outcome": "The top is a saddle that was converged on DFT's forces, with a negative curvature along its mode. DFT relaxations from its two sides gave the structures before and after it. Those could stop at 0.05 eV/Å, so either may be a shelf and no true minimum.", "top_above_the_reactants_eV": {"covered": {"rev-vdW-DF2": 0.47, "r²SCAN+rVV10": 0.38, "optB88-vdW": 0.49, "RPBE": 0.79, "range": "0.41 eV, 77% of their mean size (0.11 eV without RPBE)"}, "clean": {"rev-vdW-DF2": 0.39, "r²SCAN+rVV10": 0.32, "optB88-vdW": 0.39, "RPBE": 0.68}}, "top_above_the_free_molecule_eV": {"covered": {"rev-vdW-DF2": -0.2, "r²SCAN+rVV10": -0.55, "optB88-vdW": -0.21, "RPBE": 1.01, "range": "1.56 eV, 317% of their mean size (0.35 eV without RPBE)", "signs": "differ, but only by RPBE's"}, "clean": {"rev-vdW-DF2": -0.35, "r²SCAN+rVV10": -0.65, "optB88-vdW": -0.37, "RPBE": 0.62}}, "top_above_the_products_eV": {"covered": {"rev-vdW-DF2": 0.17, "r²SCAN+rVV10": 0.21, "optB88-vdW": 0.16, "RPBE": 0.24, "range": "0.08 eV, 41% of their mean size (0.05 eV without RPBE)"}, "clean": {"rev-vdW-DF2": 0.27, "r²SCAN+rVV10": 0.32, "optB88-vdW": 0.27, "RPBE": 0.3}}, "reaction_energy_eV": {"covered": {"rev-vdW-DF2": 0.3, "r²SCAN+rVV10": 0.17, "optB88-vdW": 0.33, "RPBE": 0.55, "range": "0.38 eV, 113% of their mean size (0.16 eV without RPBE)", "signs": "agree"}, "clean": {"rev-vdW-DF2": 0.11, "r²SCAN+rVV10": 0.0, "optB88-vdW": 0.12, "RPBE": 0.38}}, "rise_of_the_top_from_the_clean_face_eV": {"rev-vdW-DF2": 0.15, "r²SCAN+rVV10": 0.09, "optB88-vdW": 0.15, "RPBE": 0.39, "range": "0.30 eV, 154% of their mean size (0.06 eV without RPBE)", "signs": "agree"}, "rates": {"about": "By transition-state theory, at kT/h over the highest in free energy of the top and the two sides, with no tunnelling, diffusion or count of equivalent paths. Where two fragments meet, a constant is per site, and is to be multiplied by both coverages. The adsorbate's atoms vibrate harmonically on a rigid slab, with imaginary modes and those under 50 cm⁻¹ raised to that, which understates the entropy of what is loosely bound. They leave out the layer's own vibrations and the entropy of its arrangements.", "°C": [200, 300, 400], "forward": {"rev-vdW-DF2_zero_point_change_to_the_top_eV": -0.05, "rev-vdW-DF2_prefactor_over_the_top_at_300_°C_per_s": "6.9e+11", "log10_rate_constant_per_s": {"rev-vdW-DF2": [7.3, 8.1, 8.7], "r²SCAN+rVV10": [8.3, 8.9, 9.4], "optB88-vdW": [7.1, 7.9, 8.6], "RPBE": [3.9, 5.3, 6.3], "range": [4.4, 3.6, 3.1], "range_without_RPBE": [1.2, 1.0, 0.8]}}, "backward": {"rev-vdW-DF2_zero_point_change_to_the_top_eV": 0.01, "rev-vdW-DF2_prefactor_over_the_top_at_300_°C_per_s": "2.5e+12", "log10_rate_constant_per_s": {"rev-vdW-DF2": [10.5, 10.8, 11.1], "r²SCAN+rVV10": [10.1, 10.5, 10.8], "optB88-vdW": [10.6, 10.9, 11.1], "RPBE": [9.7, 10.2, 10.5], "range": [0.9, 0.7, 0.6], "range_without_RPBE": [0.5, 0.4, 0.3]}}, "from_the_gas": {"about": "Of an ideal gas that is trapped at every collision, and then either leaves or takes this step, on 15 sites a nm². It assumes a free way to where the path begins, which may be a ready hole in the layer, so the real chance may be orders of magnitude lower.", "collisions_per_site_and_s_at_10_Pa": [12000.0, 11000.0, 10000.0], "log10_chance_per_collision_if_the_way_in_is_free": {"rev-vdW-DF2": [-3.0, -3.3, -3.5], "r²SCAN+rVV10": [-0.1, -0.4, -0.9], "optB88-vdW": [-2.9, -3.2, -3.4], "RPBE": [-15.9, -13.9, -12.5], "range": [15.8, 13.5, 11.6], "range_without_RPBE": [2.9, 2.9, 2.6]}}}, "in_rev-vdW-DF2": {"apart": {"HCOOH*": "O to 1 Ir", "HCO*": "C to 1 Ir; O to 1 Ir", "OH*": "O to 2 Ir"}, "along_the_path": {"before": {"eV_against_the_top_on_the_structures_mesh": -0.12, "parting_C2–O4_Å": 1.53, "bonded": "O to 1 Ir (×2); C to 1 Ir"}, "top": {"eV_against_the_top_on_the_structures_mesh": 0.0, "parting_C2–O4_Å": 1.96, "bonded": "O to 1 Ir (×2); C to 1 Ir"}, "after": {"eV_against_the_top_on_the_structures_mesh": -0.1, "parting_C2–O4_Å": 2.59, "bonded": "O to 1 Ir (×2); C to 1 Ir"}}, "at_the_top": {"bonds_to_the_slab_Å": {"O1–Ir(s)": [2.12], "C2–Ir(s)": [2.04], "O4–Ir(s)": [2.07]}, "own_bonds_Å": {"O1–C2": 1.28, "C2–H3": 1.1, "O4–H5": 0.98}, "bader_charge_e": -0.57, "bader_charges_e": {"O1": -1.04, "C2": 0.75, "H3": 0.1, "O4": -0.93, "H5": 0.54}, "work_function_eV": {"the_layer_alone": 5.99, "with_it": 5.78}, "wavenumbers_cm-1": "237i 161 193 250 383 407 428 589 642 863 922 1183 1282 2951 3583", "to_the_nearest_spectators_Å": ["H5–C(l) 2.60", "H5–C(l) 2.86", "O1–C(l) 3.07"], "structure_Å": "O1 0.00 0.00 1.82; C2 0.37 1.23 1.73; H3 0.75 1.71 2.65; O4 -1.38 2.12 1.81; H5 -1.90 1.49 2.34; Ir(s) -0.39 -0.50 -0.20; Ir(s) 0.93 1.84 -0.13; Ir(s) -1.79 1.92 -0.21; C(l) -3.13 -0.74 1.81; C(l) -4.66 2.06 1.83; C(l) 0.98 -2.91 1.84"}}, "notes": ["In RPBE the reactant lies above the free molecule at this structure, so barriers and rates from that state mean little there."], "doubts": ["The barrier to getting through the layer from the gas has no estimate here, and may be what limits this step."], "run_times": ["a search for a fragment's layers with the learned potential PET-MAD (136 atoms): 3,047 s on 16 vCPUs (AMD EPYC).", "anneals by molecular dynamics, and relaxations with a learned potential, and not DFT (104 atoms): 102 s on one shared H100.", "relaxations with a learned potential, and not DFT (104 atoms): 1 s on one shared H100.", "rev-vdW-DF2 relaxation of a slab in our DFT code, 5 runs (104 atoms): 62 to 162 s each on 16 vCPUs (AMD EPYC).", "rev-vdW-DF2 single point on a slab in our DFT code, with a search for lower electronic states, 3 runs (104 to 109 atoms): 61 to 1,368 s each on 16 vCPUs (AMD EPYC, Intel Xeon).", "a search for a fragment's poses with the learned potential PET-MAD (101 atoms): 772 s on 16 vCPUs (AMD EPYC).", "a search for a step's saddles with the learned potential PET-MAD, 2 runs (101 to 109 atoms): 1,410 to 2,426 s each on 16 vCPUs (AMD EPYC).", "a search for a fragment's poses among spectators with the learned potential PET-MAD (109 atoms): 335 s on 16 vCPUs (AMD EPYC).", "rev-vdW-DF2 search for a saddle and its ends in our DFT code, with the learned potential PET-MAD choosing the steps (109 atoms): 1,145 s on 16 vCPUs (Intel Xeon).", "r²SCAN+rVV10 single point on a slab in our DFT code, with a search for lower electronic states, 2 runs (104 to 109 atoms): 226 to 257 s each on 16 vCPUs (AMD EPYC).", "optB88-vdW single point on a slab in our DFT code, with a search for lower electronic states, 2 runs (104 to 109 atoms): 69 to 80 s each on 16 vCPUs (AMD EPYC).", "RPBE single point on a slab in our DFT code, with a search for lower electronic states, 2 runs (104 to 109 atoms): 55 to 219 s each on 16 vCPUs (AMD EPYC, Intel Xeon).", "rev-vdW-DF2 force constants of an adsorbate by finite differences in our DFT code (109 atoms): 1,318 s on 16 vCPUs (Intel Xeon)."]}